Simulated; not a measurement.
{"formula": "Sc2CoRhGa4", "space_group": "Amm2", "property": "orbital make-up of the electronic states", "method": {"name": "r²SCAN, with Löwdin's projections of the states", "program": "our DFT code", "known_error": "In our tests on 61 crystals, our DFT code and VASP agreed within 0.05 eV on a centre and 1 point on a share nine times in ten, but another choice of orbitals often changes a share by 10 to 60% of itself, and typically moves a centre by 0.1 eV, or by 0.3 for an early metal's d and 0.7 for a metal's p."}, "notes": ["Our DFT code projects the states on free atoms' orbitals, made orthogonal by Löwdin's method, and our own script averages over energy, so counts and shares are approximate.", "A shell's centre is the mean energy of the middle 80% of its filled states, over all its element's atoms, and its marks are the means around their 10% and 90% points. Its count includes its share of the bonds, so a formally empty shell has one too.", "Energies are from the Fermi level, and states are counted down to −12 eV, or −17 for Sc 3d, Ga 4s and Ga 4p. A shell may have gaps between its marks, so its centre is a mean and needn't be a level. Weight in a distant band can pull a mark far out, and the centre too.", "Densities of states are of both spins, and are converged to about 5%, except beside narrow peaks and in dips. Those at the Fermi level are averaged over about 0.1 eV, so beside a steep edge they take in its tail.", "The rest of the states lies in shells that aren't named, such as most elements' outer s, or in no orbital, as between the atoms. Most metals' empty p shells aren't projected on, so their neighbours' counts and shares take in part of that weight.", "The d shell of Sc is wide enough to take in part of the neighbours' states, so its weight in the filled states and at the Fermi level can be too high.", "The remaining notes are on the crystal's structure and ground state.", "r²SCAN puts the magnetic metals Cr, Fe and Co too low in energy beside many of their compounds, so one that has been made can seem unstable, most of all where that element is among its competing phases."], "caution": "The crystal's structure or ground state is in some doubt; see the notes after the results.", "values": {"filled_shells": {"Sc 3d": {"electrons_per_atom": 1.8, "centre_eV": -2.03, "lower_mark_eV": -6.0, "upper_mark_eV": -0.2}, "Co 3d": {"electrons_per_atom": 7.9, "centre_eV": -1.53, "lower_mark_eV": -2.9, "upper_mark_eV": -0.5}, "Rh 4d": {"electrons_per_atom": 8.4, "centre_eV": -2.77, "lower_mark_eV": -4.6, "upper_mark_eV": -1.2}, "Ga 4s": {"electrons_per_atom": 1.1, "centre_eV": -6.84, "lower_mark_eV": -9.4, "upper_mark_eV": -2.5}, "Ga 4p": {"electrons_per_atom": 2.3, "centre_eV": -3.18, "lower_mark_eV": -7.4, "upper_mark_eV": -0.6}}, "states_at_the_fermi_level_per_eV_per_atom": 0.56, "mean_states_per_eV_per_atom_in_ranges_from_the_fermi_level": {"−1.5 to 0 eV": 0.81, "−0.3 to 0 eV": 0.66, "0 to 0.3 eV": 0.57, "0 to 1.5 eV": 0.41}, "shares_at_the_fermi_level_percent": {"Sc 3d": 32, "Ga 4p": 28, "Co 3d": 23, "Rh 4d": 9, "Ga 4s": 3, "the rest": 5}, "states_at_the_fermi_level_per_eV_per_atom_of_its_element": {"Sc 3d": 0.72, "Co 3d": 1.04, "Rh 4d": 0.39, "Ga 4s": 0.034, "Ga 4p": 0.31}}, "structure": {"cell": {"a": 6.506, "b": 4.113, "c": 9.542}, "sites": [["Sc", "2a", 0, 0, 0], ["Sc", "2b", 0.5, 0, 0.1539], ["Co", "2a", 0, 0, 0.2807], ["Rh", "2b", 0.5, 0, 0.872], ["Ga", "4c", 0.1922, 0, 0.7116], ["Ga", "4c", 0.2937, 0, 0.4388]], "relaxed_in": "r²SCAN", "starting_structure": "a calculated one from the Open Quantum Materials Database"}, "ground_state": {"method": "r²SCAN", "program": "our DFT code", "energy_above_hull_meV_per_atom": 41, "magnetic_order": "antiferromagnetic"}, "notes_on_the_results": {"notes": ["Within 1.5 eV of the Fermi level the density of states, per eV and atom and averaged over about 0.1 eV, is highest (1.01) at −0.95 eV. Within 1.5 eV of the Fermi level it is lowest (0.21) at +1.00 eV.", "The remaining notes are on the crystal's structure and ground state.", "Only some starts reach its moments, and DFT often gives such a metal moments that the real one lacks, so this one's may not be real."]}, "run_times": {"this_property": ["Our DFT code, r²SCAN single point with density of states (16 atoms, 288 k-points, 1,400-point k-mesh for the density of states, spin-polarised): 3.9 min on 16 vCPUs (AMD EPYC)."]}}